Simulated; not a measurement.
{"formula": "AgVAsO6", "space_group": "C2/c", "property": "band gap", "method": {"name": "HSE06, without phonons or spin–orbit coupling", "program": "dft", "known_error": "We have no test on such magnets, and in our tests on 44 magnetic insulators of 3d metals HSE06 missed the measured gap by 0.7 eV on average."}, "notes": ["Whether the gap is direct is judged in the zone of the magnetic cell, which is twice as large as the crystal's primitive cell and folds its bands.", "The remaining notes are on the crystal's structure and ground state.", "r²SCAN can choose the wrong magnetic order, or give one to a crystal that really has none."], "caution": "The crystal's structure or ground state is in some doubt; see the notes after the results.", "values": {"band_gap_eV": 1.82, "gap_type": "indirect", "least_direct_gap_eV": 1.89, "sizes_of_the_largest_moments_within_atomic_spheres_μB": {"Ag": 0.54}}, "structure": {"cell": {"a": 4.804, "b": 8.804, "c": 9.534, "beta": 92.13}, "sites": [["Ag", "4a", 0, 0, 0], ["V", "4e", 0, 0.3034, 0.25], ["As", "4e", 0, 0.631, 0.25], ["O", "8f", 0.1431, 0.4723, 0.3527], ["O", "8f", 0.1983, 0.2308, 0.8535], ["O", "8f", 0.1999, 0.156, 0.3621]], "relaxed_in": "r²SCAN", "starting_structure": "a calculated one from the Alexandria database"}, "ground_state": {"method": "r²SCAN", "program": "dft", "energy_above_hull_meV_per_atom": 73, "band_gap_eV": 0.48, "magnetic_order": "antiferromagnetic", "kind_of_order_is_decided_in_this_method": false}, "notes_on_the_results": {"notes": ["The remaining notes are on the crystal's structure and ground state.", "The crystal's relaxation began in space group P-31c with 18 atoms in the primitive cell, and didn't keep that symmetry.", "The magnetic order is undecided, since the states that were compared may fill their orbitals differently.", "Against the structure on which the magnetic orders were first compared, the lowest one's relaxation strains the crystal by up to 3.3% and shifts atoms by up to 0.36 Å."]}, "run_times": {"this_property": ["HSE06 single point with band energies (36 atoms, 20 k-points, bands at 10 k-points, spin-polarised): 3.1 min on 16 vCPUs (AMD EPYC)."]}}